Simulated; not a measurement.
{"series": "Guests making the same hops into vacancies of amorphous W₃₆Si₁₄N₅₀, in which only the guest changes", "guest": "Pt", "host": "amorphous W₃₆Si₁₄N₅₀", "what": "One Pt atom on a site of W, hopping into a vacancy of that site's element beside it. A real glass needn't diffuse by vacancies, which can close up, above all when it's warm.", "method": "Plane-wave PAW DFT in our DFT code, in neutral cells at the host's own lattice, with a Gaussian smearing of 0.1 eV and no vibrational terms. r²SCAN relaxed the atoms to about 0.025 eV/Å, and ran climbing-image elastic bands to 0.06, at the one k-point (¼, ¼, ¼) and without the program's default test that a top has only one unstable direction. Its energies are single points with a search for lower electronic states, on a shifted 2×2×2 mesh, with a smooth cutoff centred on 570 eV, and are extrapolated to no smearing. PBEsol and RPBE have the same structures, scaled to the host's volume in that functional, with no relaxation or search of their own, so a very low barrier can come out negative. They start from r²SCAN's state, or for a foreign guest from V to Ni afresh, with a moment on it.", "search": "The learned potential PET-MAD-S 1.6 tried 24 random vacancies, each with up to three of its nearest like atoms. 24 stayed open at both ends of a hop with a barrier, and each took its easiest such hop. r²SCAN ran 12 of them for the host's own atom, and these are among those that it confirmed. So they aren't a fair sample of all its sites, and probably favour that atom over a guest. A guest starts from that atom's band. The potential also relaxed three bowed paths for it, and r²SCAN ran the lowest that went another way, if that was about as low. Other neighbours' hops, and the vacancy's way back round the guest, weren't tried.", "definitions": "The substitution energy is that of exchanging a host atom for the guest, with both elements as reservoirs. It and the binding count from any lower state to which the host relaxed once its atom was put back (host_settled_by_eV). A vacancy's formation energy is against its own element too. The binding is positive where the guest makes the vacancy cheaper to form. The barrier is the path's top over its start. The activation over the host's own atom is the guest's barrier, less that atom's on the same hop and less the binding. An element's reference is its crystal, relaxed in each functional: face-centred cubic Pt; body-centred cubic W. A rate is (kT/h) exp(−barrier/kT), with that prefactor assumed, for a guest that is already at the start. It ignores the hop back, and so is no rate of diffusion. Neighbours lie within 0.45 Å of the sum of the two covalent radii. Charges and volumes are Bader's, and are null where the program warned of unstable basins at or beside the guest, and for Be, whose charges proved erratic. Moments are Hirshfeld's, and in a host that is otherwise no magnet a small one on the cell alone may be an artefact. atoms_near lists those within 3.6 Å of the guest, by their x, y and z from it in Å. band is at the one k-point, and gives each image's distance of the guest from its start in Å, and its energy in eV. Of the other bands, an unfinished one was usually stopped as too high, so its top is no saddle, and one to no well ends under 0.05 eV below its top. band's_warnings are the program's own codes. estimated_change_at_a_relaxed_volume_eV comes from the pressures and the bulk modulus, and isn't included in any value.", "lab_check": "This sort of host hasn't been checked. In metallic glasses, changes between guests in the main method's mean activation over the host's own atom missed those in measured activation energies of diffusion by 105% of their size.", "known_errors": "Sites differ, and one guest's barriers in one host scatter by a median 60% of their mean. A missed path leaves a barrier too high. Twice as many bowed paths from another seed moved 48 barriers by a mean of 0.000 eV (0.0% of their mean size). Going from the one k-point to the mesh moved 1309 barriers of voids and vacancies by a mean of 0.05 eV (5% of their mean size), and a 3×3×3 mesh then moved 16 voids' barriers by a mean of 0.02 eV (1% of their mean size). VASP's r²SCAN, on the same structures, differed from 23 barriers by a mean of 0.005 eV (0.5% of their mean size). The test of a top's order left 13 voids' barriers unchanged, 12 of them in metallic glasses. Three more, in trial cells of nitrides, gave no comparison, as the repeat found a lower start. No larger cell was tried.", "the_host": {"cells": "3 periodic cells with no surface, chosen from four or five for a low energy and no strong Bragg peak, though so small a cell can be partly ordered or demixed. Learned potentials quenched them from the melt (NEP89, under 1 GPa, at about 100 K/ps; PET-MAD-S 1.6 at about 200 K/ps), with springs to keep hot anions from pairing. The learned PET-MAD-S 1.6 annealed each briefly and kept whichever of 410 or more local disturbances, swaps of unlike atoms among them, lowered it, and r²SCAN relaxed it to about zero stress. Such a glass can still settle further, and a deposited film can be more porous, less pure or crystalline.", "atoms_in_a_cell": {"N": 56, "Si": 16, "W": 40}, "in_r²SCAN_without_spin": {"density_g_cm3": 10.64, "one_cell's_rough_bulk_modulus_GPa": 210, "states_at_the_Fermi_level_per_eV_and_atom": 0.23}}, "over_the_hops": {"on_W_sites": {"substitution_energy_eV": {"count": 4, "mean": {"r²SCAN": 0.17, "PBEsol": 0.31, "RPBE": 0.18}, "r²SCAN's_range": [-0.89, 1.26], "r²SCAN's_standard_error": 0.44, "methods'_agreement_beyond_0.05_eV": {"on_each_member's_sign": {"agree": 4, "disagree": 0}, "on_each_pair's_order": {"agree": 5, "disagree": 1}}}, "barrier_eV": {"count": 2, "mean": {"r²SCAN": 1.06, "PBEsol": 1.19, "RPBE": 0.89}, "r²SCAN's_range": [0.85, 1.28], "r²SCAN's_standard_error": 0.22, "methods'_agreement_beyond_0.05_eV": {"on_each_member's_sign": {"agree": 2, "disagree": 0}, "on_each_pair's_order": {"agree": 1, "disagree": 0}}}, "activation_over_the_host's_own_atom_eV": null}}, "hops": [{"hop": 1, "cell": 1, "between_sites_of": "W", "no_barrier": "From both sites the guest relaxed to within 1 Å of one place, so it makes no hop between them.", "substitution_energy_eV": {"r²SCAN": -0.89, "PBEsol": -0.78, "RPBE": -0.87}, "in_r²SCAN": {"with_no_vacancy": {"distance_from_the_site_Å": 0.4, "neighbours": {"N": {"count": 1, "shortest_Å": 2.4, "mean_Å": 2.4}, "Si": {"count": 3, "shortest_Å": 2.37, "mean_Å": 2.57}, "W": {"count": 4, "shortest_Å": 2.54, "mean_Å": 2.8}}, "charge_e": -0.97, "volume_Å³": 21.0, "moment_μB": 0.0}, "at_the_start": {"neighbours": {"N": {"count": 1, "shortest_Å": 2.44, "mean_Å": 2.44}, "Si": {"count": 3, "shortest_Å": 2.32, "mean_Å": 2.54}, "W": {"count": 4, "shortest_Å": 2.83, "mean_Å": 3.02}}, "charge_e": -0.95, "volume_Å³": 24.9, "moment_μB": 0.0, "atoms_near": "Si 0.41 1.78 1.43; N -1.06 -2.19 0.16; Si 1.94 1.34 -1.13; Si 0.45 -0.62 -2.59; W 2.36 -1.19 -1.02; W -2.70 -1.01 0.14; N 2.53 -1.24 1.02; W 0.43 -2.81 -1.06; N 1.60 1.10 2.54; N 0.94 2.08 -2.29; N 0.53 3.20 0.59; W -2.31 1.21 2.05; N -2.57 -0.76 2.13; N -2.49 -1.41 -1.98"}}}, {"hop": 2, "cell": 1, "between_sites_of": "W", "no_binding": "The guest's places with and without the vacancy are 1.5 Å apart, so the difference between two sites might count as binding.", "doubts": ["Some of these results are doubtful; see the notes after them."], "barrier_eV": {"r²SCAN": 0.85, "PBEsol": 0.84, "RPBE": 0.62}, "end_over_start_eV": {"r²SCAN": 0.36, "PBEsol": 0.21, "RPBE": 0.32}, "substitution_energy_eV": {"r²SCAN": 1.26, "PBEsol": 1.51, "RPBE": 1.09}, "log10_of_the_hop's_rate_per_s": {"100 °C": {"r²SCAN": 1.5, "PBEsol": 1.5, "RPBE": 4.5, "spread": 3.0}, "400 °C": {"r²SCAN": 6.8, "PBEsol": 6.8, "RPBE": 8.5, "spread": 1.7}}, "in_r²SCAN": {"with_no_vacancy": {"distance_from_the_site_Å": 0.7, "neighbours": {"N": {"count": 2, "shortest_Å": 2.02, "mean_Å": 2.07}, "Si": {"count": 1, "shortest_Å": 2.38, "mean_Å": 2.38}, "W": {"count": 6, "shortest_Å": 2.7, "mean_Å": 2.98}}, "charge_e": -0.18, "volume_Å³": 18.3, "moment_μB": 0.0}, "at_the_start": {"neighbours": {"N": {"count": 3, "shortest_Å": 2.05, "mean_Å": 2.1}, "W": {"count": 4, "shortest_Å": 2.7, "mean_Å": 3.0}}, "charge_e": 0.2, "volume_Å³": 18.8, "moment_μB": 0.0, "cell's_moment_μB": 0.2, "atoms_near": "N -1.94 -0.56 -0.35; N 2.00 0.41 0.37; N 0.40 0.80 -2.00; W 0.54 -1.08 2.41; N -1.49 -0.61 2.34; W -0.58 1.34 2.48; Si 1.89 2.11 0.77; N 0.15 -2.98 -0.52; W -2.91 0.19 1.06; Si 2.95 -0.10 -1.04; N 0.80 2.38 2.01; N 1.92 -2.29 1.43; W -1.31 0.69 -2.97; N -2.22 1.91 1.66; N -1.19 -1.33 -2.93; N -1.66 2.54 -1.72; Si 3.05 -0.90 1.46; W 0.40 2.83 -2.07"}, "at_the_top": {"neighbours": {"N": {"count": 2, "shortest_Å": 2.01, "mean_Å": 2.04}, "Si": {"count": 1, "shortest_Å": 2.41, "mean_Å": 2.41}, "W": {"count": 6, "shortest_Å": 2.65, "mean_Å": 3.06}}, "charge_e": -0.1, "volume_Å³": 19.0, "moment_μB": 0.0, "atoms_near": "N -0.65 -1.90 0.11; N 0.97 1.64 0.82; Si 2.12 1.09 -0.39; W -0.85 -1.75 -1.80; N -2.58 0.93 -0.16; W 0.19 0.04 2.87; N 1.53 -1.44 1.97; W 1.93 -1.12 -2.01; N -0.34 2.41 -1.87; N -2.03 -0.28 -2.41; W 1.08 1.11 -2.81; W -0.14 -2.65 1.92; N -1.81 0.67 2.69; W -2.08 1.62 -2.03; Si 2.60 -0.05 2.16; N 3.34 0.42 0.64; N 2.22 2.34 -1.57"}, "moving_most_across_the_top": "W, 3.3 Å from the guest", "at_the_end": {"neighbours": {"N": {"count": 3, "shortest_Å": 1.99, "mean_Å": 2.05}, "W": {"count": 5, "shortest_Å": 2.64, "mean_Å": 2.88}}, "charge_e": 0.25, "volume_Å³": 18.5, "moment_μB": 0.0, "cell's_moment_μB": 0.5}, "jump_Å": 1.74, "neighbours_left_behind": 4, "other_atoms_that_moved_over_1_Å": [], "band": [[0.0, 0.0], [1.0, 0.75], [1.4, 0.75], [1.5, 0.87], [1.5, -0.1], [1.2, -0.39], [1.4, 0.34], [1.7, -0.06], [1.6, 0.43], [1.6, 0.49], [1.7, 0.53]], "band's_warnings": ["neb_end_point"], "other_bands'_tops_eV": ["1.52 (unfinished)"], "moved_with_spin": false, "rise_in_the_cell's_pressure_from_start_to_top_GPa": 0.55, "estimated_change_at_a_relaxed_volume_eV": {"barrier": -0.02}}, "notes_on_the_results": {"doubts": ["The motion across the top is chiefly that of other atoms, so the barrier of the hopping atom's own step may differ.", "Between its ends the band dips 0.4 eV below both, so the barrier isn't that of leaving the lowest state on the way.", "At the end, the guest lies over 1 Å from its place in the hop of the host's own atom."]}}, {"hop": 3, "cell": 2, "between_sites_of": "W", "no_barrier": "From both sites the guest relaxed to within 1 Å of one place, so it makes no hop between them.", "no_binding": "The guest's places with and without the vacancy are 2.0 Å apart, so the difference between two sites would count as binding.", "doubts": ["At the start, the guest lies over 1 Å from its place in the hop of the host's own atom.", "Some of these results are doubtful; see the notes after them."], "substitution_energy_eV": {"r²SCAN": 0.1, "PBEsol": 0.11, "RPBE": 0.3}, "host_settled_by_eV": {"r²SCAN": 0.35}, "in_r²SCAN": {"with_no_vacancy": {"distance_from_the_site_Å": 0.8, "neighbours": {"N": {"count": 2, "shortest_Å": 2.14, "mean_Å": 2.22}, "Si": {"count": 2, "shortest_Å": 2.26, "mean_Å": 2.5}, "W": {"count": 6, "shortest_Å": 2.8, "mean_Å": 2.98}}, "charge_e": null, "moment_μB": 0.0, "cell's_moment_μB": 0.4}, "at_the_start": {"neighbours": {"N": {"count": 2, "shortest_Å": 2.11, "mean_Å": 2.13}, "Si": {"count": 1, "shortest_Å": 2.24, "mean_Å": 2.24}, "W": {"count": 5, "shortest_Å": 2.52, "mean_Å": 2.99}}, "charge_e": -0.71, "volume_Å³": 22.7, "moment_μB": 0.0, "atoms_near": "N 1.67 1.01 0.81; N 1.44 -1.52 -0.46; Si -1.06 1.75 -0.92; W -2.28 -0.94 -0.51; W 0.56 2.62 1.36; W 2.07 2.16 -0.74; W -2.51 1.29 1.43; W 3.11 -0.41 0.44; N -0.95 1.83 2.50; N -0.97 -1.33 2.93; W 1.73 -3.00 0.66"}}, "notes_on_the_results": {"doubts": ["The host settled by 0.3 eV around this guest, so its cell is no longer quite the one that other guests met."]}}, {"hop": 4, "cell": 3, "between_sites_of": "W", "no_binding": "Beside the vacancy the guest led to an arrangement that is lower for the host's own atom too, and that gain would count as binding.", "barrier_eV": {"r²SCAN": 1.28, "PBEsol": 1.55, "RPBE": 1.16}, "end_over_start_eV": {"r²SCAN": 0.7, "PBEsol": 0.84, "RPBE": 0.75}, "substitution_energy_eV": {"r²SCAN": 0.21, "PBEsol": 0.38, "RPBE": 0.2}, "log10_of_the_hop's_rate_per_s": {"100 °C": {"r²SCAN": -4.4, "PBEsol": -8.0, "RPBE": -2.7, "spread": 5.3}, "400 °C": {"r²SCAN": 3.6, "PBEsol": 1.6, "RPBE": 4.5, "spread": 2.9}}, "host_settled_by_eV": {"r²SCAN": 0.08}, "in_r²SCAN": {"with_no_vacancy": {"distance_from_the_site_Å": 0.6, "neighbours": {"N": {"count": 2, "shortest_Å": 2.21, "mean_Å": 2.29}, "Si": {"count": 1, "shortest_Å": 2.34, "mean_Å": 2.34}, "W": {"count": 5, "shortest_Å": 2.53, "mean_Å": 2.79}}, "charge_e": -0.76, "volume_Å³": 20.1, "moment_μB": 0.0}, "at_the_start": {"neighbours": {"N": {"count": 4, "shortest_Å": 2.07, "mean_Å": 2.14}, "Si": {"count": 1, "shortest_Å": 2.54, "mean_Å": 2.54}, "W": {"count": 4, "shortest_Å": 2.76, "mean_Å": 2.82}}, "charge_e": 0.21, "volume_Å³": 16.7, "moment_μB": 0.0, "atoms_near": "N 0.12 0.47 -2.01; N 0.22 -0.82 1.89; N 2.08 -0.46 0.15; N 0.58 2.11 0.63; Si -0.81 -2.37 0.41; W -1.78 1.09 -1.80; W 1.59 -2.20 0.77; W -1.35 0.21 2.49; W -2.76 -0.76 -0.23; Si -0.83 3.00 0.54; Si 1.13 -0.54 -2.92; N -2.01 2.26 1.63; Si 3.35 -0.46 -0.97; N -3.14 -0.19 1.65"}, "at_the_top": {"neighbours": {"N": {"count": 3, "shortest_Å": 1.97, "mean_Å": 2.04}, "W": {"count": 3, "shortest_Å": 2.57, "mean_Å": 2.91}}, "charge_e": 0.33, "volume_Å³": 18.9, "moment_μB": 0.0, "atoms_near": "N -0.32 -1.50 1.23; N 0.17 1.96 -0.43; N 1.77 -0.97 -0.67; W -1.88 -0.20 1.75; W 0.91 -2.58 -0.04; N -0.27 0.19 -2.89; Si -1.33 -2.49 -0.97; Si -1.31 2.73 -0.30; Si 1.66 2.68 -0.24; N -2.43 1.90 0.78; N 2.85 1.75 0.60; N 1.68 -0.30 2.95; W -2.11 0.59 -2.62; W -3.29 -1.08 -0.98"}, "moving_most_across_the_top": "the guest", "at_the_end": {"neighbours": {"N": {"count": 5, "shortest_Å": 2.04, "mean_Å": 2.17}, "Si": {"count": 1, "shortest_Å": 2.78, "mean_Å": 2.78}, "W": {"count": 3, "shortest_Å": 2.72, "mean_Å": 2.88}}, "volume_Å³": 16.4, "moment_μB": 0.0, "cell's_moment_μB": 0.7}, "jump_Å": 2.54, "neighbours_left_behind": 4, "other_atoms_that_moved_over_1_Å": [], "band": [[0.0, 0.0], [0.0, 0.0], [0.3, 0.43], [1.0, 1.35], [1.6, 1.3], [2.3, 1.2], [2.5, 0.74]], "other_bands'_tops_eV": ["1.36"], "moved_with_spin": false, "rise_in_the_cell's_pressure_from_start_to_top_GPa": 2.05, "estimated_change_at_a_relaxed_volume_eV": {"barrier": 0.0}}}], "run_times": ["r²SCAN relaxations and elastic bands in our DFT code, for a hop into a vacancy, 4 runs (111 atoms): 37 to 59 s each on one H200.", "searches for lower electronic states, and single points in r²SCAN, PBEsol and RPBE, in our DFT code, 7 runs (111 to 112 atoms): 1,022 to 4,767 s each on 16 vCPUs (AMD EPYC, Intel Xeon).", "a search for paths on the learned potential PET-MAD-S 1.6, 4 runs (111 atoms): 484 to 748 s each on 4 vCPUs (AMD EPYC).", "r²SCAN relaxations and elastic bands in our DFT code, for a hop into a vacancy, 4 runs (111 atoms): 19 to 114 s each on one H100.", "searches for lower electronic states, and single points in r²SCAN, PBEsol and RPBE, in our DFT code, 10 runs (111 to 112 atoms): 40 to 127 s each on one H100.", "r²SCAN relaxations in our DFT code, of a guest on the host's site, 4 runs (112 atoms): 183 to 332 s each on 8 vCPUs (AMD EPYC, Intel Xeon).", "r²SCAN relaxation of an element's crystal in our DFT code, 2 runs (1 atoms): 10 to 20 s each on 8 vCPUs (AMD EPYC).", "PBEsol relaxation of an element's crystal in our DFT code, 2 runs (1 atoms): 7 to 20 s each on 8 vCPUs (AMD EPYC).", "RPBE relaxation of an element's crystal in our DFT code, 2 runs (1 atoms): 7 to 13 s each on 8 vCPUs (AMD EPYC)."]}